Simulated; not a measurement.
{"formula": "La2AgAl3", "space_group": "Cm", "property": "optical response and colour of a metal", "method": {"name": "r²SCAN", "program": "dft", "known_error": "In our tests on 21 metals, its reflectance near 633 nm missed the measured one by 4 percentage points in the median, but by 19 to 28 in copper, TiN and AuAl₂, and in an earlier test by 38 in VN."}, "notes": ["The spectrum is that of independent particles, without local fields or spin–orbit coupling. The free electrons' damping isn't calculated, but taken as 0.1 eV. The transitions between bands are smeared by 0.1 eV, and their lifetimes, which would smooth peaks and dips, are left out.", "A reflectance is a flat surface's at normal incidence, and the colour is that of its mirror reflection in daylight. They and ε are means over polarisations. The film is free-standing and has that mean ε, and the sunlight is AM1.5G. The sphere is far smaller than the wavelength, and a value for a range is a mean over photon energy. The dip is the lowest clear local minimum from 390 to 750 nm, and its place is only rough.", "r²SCAN misplaces the f levels of La, so the transitions from or to them are unreliable.", "The lowest plasmon is taken as the first energy at which ε₁ rises through zero with an ε₂ under 2, or under 5 if that zero is sharp. The strongest peak of energy loss can lie far higher. Over 8 eV ε₁ often grazes zero, so the plasmon can be many eV wide, and another zero could have counted. Its energy hasn't been tested against measurement."], "caution": "The crystal's structure or ground state is in some doubt; see the notes after the results.", "values": {"unscreened_plasma_energy_of_free_electrons_eV": 2.06, "least_unscreened_plasma_energy_over_polarisations_eV": 1.92, "polarisation_of_plasmon_and_onset": "in the direction in which the crystal conducts best", "lowest_plasmon_eV": 12.33, "interband_onset_eV": null, "reflectance_percent": {"450 nm": 58, "550 nm": 57, "633 nm": 55, "650 nm": 55}, "permittivity_at_633_nm": {"ε1": 1.2, "ε2": 23}, "dip_in_reflectance": {"wavelength_nm": 660, "reflectance_percent": 55}, "interband_ε2": {"0.5 eV": 54, "0.75 eV": 51, "1 eV": 37, "1.25 eV": 34, "1.5 eV": 28, "2 eV": 23, "3 eV": 13, "5 eV": 7.3}, "colour_CIELAB": {"L*": 80, "a*": 0, "b*": -1, "C*": 1}, "sunlight_absorbed_by_an_opaque_piece_percent": 42, "daylight_through_a_10_nm_film_percent": 20, "width_of_hyperbolic_range_eV": 0.0, "absorption_of_a_small_sphere_in_water_um2_per_um3": {"400 to 700 nm": 15, "700 to 1350 nm": 4.6}, "mean_interband_ε2_from_800_to_2500_nm": 40}, "structure": {"cell": {"a": 10.868, "b": 4.747, "c": 7.797, "beta": 134.23}, "sites": [["La", "2a", 0, 0, 0], ["La", "2a", 0.0878, 0, 0.5907], ["Ag", "2a", 0.3789, 0, 0.5715], ["Al", "2a", 0.3815, 0, 0.1896], ["Al", "2a", 0.7063, 0, 0.0183], ["Al", "2a", 0.7051, 0, 0.3918]], "relaxed_in": "r²SCAN", "starting_structure": "a guess, made by putting other elements into another crystal's structure, and relaxing or resizing it with learned potentials"}, "ground_state": {"method": "r²SCAN", "program": "dft", "energy_above_hull_meV_per_atom": 13, "magnetic_order": "none"}, "notes_on_the_results": {"notes": ["The free electrons' plasma energy is 2.06 eV (2.3 at 28° from a, 2.0 along b and 1.9 at 16° from c). The plasmon is given for light polarised in the direction in which the crystal conducts best. That polarisation's ε₁ first rises through zero at 0.21 eV, but with an ε₂ of 102 that is too damped to count as a plasmon. The lowest zero that is sharp, or has little loss, is the plasmon at 12.33 eV.", "For light polarised in the direction in which the crystal conducts best, the ε₂ of the transitions between bands is already over 1 at 0.3 eV, the lowest energy that is looked at, so no onset is given. A clear window, in which it stays under 1 just above the plasmon, is looked for only where the plasmon lies under 5 eV.", "At 633 nm, by axis, ε is −3.9 + 25i at 3° from a, 3.5 + 23i nearly perpendicular to the ab plane and 4.2 + 21i along b. Depending on the polarisation, the reflectance runs from 52 to 60%, a contrast of 8 points.", "The absorption of a small sphere of it in water has no strong, clear peak between 0.5 and 5 eV, but rises to 72 μm² per μm³ by 5 eV. The sphere's plasmon needs ε₁ near −3.5 and a small ε₂.", "From 1.13 eV to 2.20 eV, ε₁ is negative for one polarisation and positive for another, and that is the widest of several such stretches. But to count as hyperbolic it has to be larger in size than ε₂ in both, and no such range is 0.05 eV wide. Within that stretch it comes nearest at 1.25 eV, where ε is −10 + 40i at 14° from c and 9.1 + 36i at 58° from a.", "The remaining notes are on the crystal's structure and ground state.", "Learned potentials relaxed some other structures of this formula and put them higher, and DFT didn't calculate them, so one may still be lower."]}, "run_times": {"this_property": ["r²SCAN single point with independent-particle optics (6 atoms, 384 k-points, 96-point k-mesh for the optics, 91 bands, k·p interpolation between the k-points): 56 s on 4 vCPUs (AMD EPYC)."]}}